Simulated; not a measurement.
{"formula": "HfRuZn11", "space_group": "C2/m", "property": "orbital make-up of the electronic states", "method": {"name": "r²SCAN, with Löwdin's projections of the states", "program": "our DFT code", "known_error": "In our tests on 61 crystals, our DFT code and VASP agreed within 0.05 eV on a centre and 1 point on a share nine times in ten, but another choice of orbitals often changes a share by 10 to 60% of itself, and typically moves a centre by 0.1 eV, or by 0.3 for an early metal's d and 0.7 for a metal's p."}, "notes": ["Our DFT code projects the states on free atoms' orbitals, made orthogonal by Löwdin's method, and our own script averages over energy, so counts and shares are approximate.", "A shell's centre is the mean energy of the middle 80% of its filled states, over all its element's atoms, and its marks are the means around their 10% and 90% points. Its count includes its share of the bonds, so a formally empty shell has one too.", "In our tests against measurement (in arXiv:1505.05245 and arXiv:2007.11150), r²SCAN put the d states of Zn and Cd 1.6 to 3.2 eV too high.", "Energies are from the Fermi level, and states are counted down to −12 eV, or −17 for Hf 5d and Zn 3d. A shell may have gaps between its marks, so its centre is a mean and needn't be a level. Weight in a distant band can pull a mark far out, and the centre too.", "Densities of states are of both spins, and are converged to about 5%, except beside narrow peaks and in dips. Those at the Fermi level are averaged over about 0.1 eV, so beside a steep edge they take in its tail.", "These states are calculated without spin–orbit coupling, which would split Hf 5d."], "caution": "Some of these results are doubtful; see the notes after them.", "values": {"filled_shells": {"Hf 5d": {"electrons_per_atom": 3.7, "centre_eV": -2.1, "lower_mark_eV": -6.4, "upper_mark_eV": -0.3}, "Ru 4d": {"electrons_per_atom": 8.0, "centre_eV": -2.22, "lower_mark_eV": -5.2, "upper_mark_eV": -0.6}, "Zn 3d": {"electrons_per_atom": 10.0, "centre_eV": -7.7, "lower_mark_eV": -8.5, "upper_mark_eV": -7.1}}, "states_at_the_fermi_level_per_eV_per_atom": 0.37, "mean_states_per_eV_per_atom_in_ranges_from_the_fermi_level": {"−1.5 to 0 eV": 0.42, "−0.3 to 0 eV": 0.38, "0 to 0.3 eV": 0.31, "0 to 1.5 eV": 0.3}, "shares_at_the_fermi_level_percent": {"Hf 5d": 27, "Ru 4d": 20, "Zn 3d": 3, "the rest": 50}, "states_at_the_fermi_level_per_eV_per_atom_of_its_element": {"Hf 5d": 1.27, "Ru 4d": 0.96, "Zn 3d": 0.011}}, "structure": {"cell": {"a": 5.077, "b": 12.462, "c": 6.449, "beta": 111.34}, "sites": [["Hf", "2a", 0, 0, 0], ["Ru", "2c", 0, 0, 0.5], ["Zn", "2d", 0, 0.5, 0.5], ["Zn", "4e", 0.25, 0.25, 0], ["Zn", "8j", 0.1052, 0.394, 0.2109], ["Zn", "8j", 0.1572, 0.1727, 0.3525]], "relaxed_in": "r²SCAN", "starting_structure": "a calculated one from the Alexandria database"}, "ground_state": {"method": "r²SCAN", "program": "our DFT code", "energy_above_hull_meV_per_atom": 72, "magnetic_order": "none"}, "notes_on_the_results": {"notes": ["Within 1.5 eV of the Fermi level the density of states, per eV and atom and averaged over about 0.1 eV, is highest (0.53) at −0.80 eV. Within 1.5 eV of the Fermi level it is lowest (0.27) at the upper end of that range.", "The rest of the states lies in shells that aren't named, such as most elements' outer s, or in no orbital, as between the atoms. At the Fermi level it is so large that the named shells are a poor description. Most metals' empty p shells aren't projected on, so their neighbours' counts and shares take in part of that weight."]}, "run_times": {"this_property": ["Our DFT code, r²SCAN single point with density of states (13 atoms, 384 k-points, 2,475-point k-mesh for the density of states): 51 s on 16 vCPUs (AMD EPYC)."]}}